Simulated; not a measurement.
{"formula": "Cs3IO5", "space_group": "Cmcm", "property": "band gap under pressure", "method": {"name": "r²SCAN, from cells of slightly less and more volume with the shape and atoms relaxed, at 0 K", "program": "dft", "known_error": "In our tests of r²SCAN on nine mostly stiff crystals without moments, the gap's dE/d ln V was on average 1.0 eV from the measured one and its dE/dP 7 meV per GPa, though a soft crystal's error per GPa can be many times that."}, "notes": ["The slopes leave out spin–orbit coupling, which can change them.", "The remaining notes are on the crystal's structure and ground state.", "The gap in r²SCAN is typically 20 to 30% too narrow, by our tests."], "caution": "Some of these results are doubtful; see the notes after them.", "values": {"gap_slope_with_pressure_meV_per_GPa": 24.4, "gap_slope_with_log_volume_eV": -0.67, "least_direct_gap_slope_with_log_volume_eV": -0.67, "hydrostatic_bulk_modulus_GPa": 27.7}, "structure": {"cell": {"a": 9.696, "b": 8.817, "c": 9.321}, "sites": [["Cs", "4c", 0, 0.2008, 0.25], ["Cs", "8e", 0.2711, 0, 0], ["I", "4c", 0, 0.7415, 0.25], ["O", "4c", 0, 0.5339, 0.25], ["O", "8f", 0, 0.1685, 0.5722], ["O", "8g", 0.1921, 0.7481, 0.25]], "relaxed_in": "r²SCAN", "starting_structure": "a calculated one from the Materials Cloud three-dimensional crystals database, as copied in the data set Massive Atomic Diversity"}, "ground_state": {"method": "r²SCAN", "program": "dft", "energy_above_hull_meV_per_atom": 0, "band_gap_eV": 2.8, "band_gap_with_spin_orbit_eV": 2.81, "magnetic_order": "none"}, "notes_on_the_results": {"notes": ["With 2% less and more volume (steps of 0.02 in ln V), and the shape and atoms relaxed, the pressure changes by +0.58 and −0.52 GPa, which is a bulk modulus of 27.7 GPa. Each 1% of volume changes a by 0.27%, b by 0.64% and c by 0.09%.", "The r²SCAN gap changes by +10 meV when squeezed and by −16 meV when stretched, so dE/d ln V is −0.67 eV and dE/dP is 24.4 meV per GPa. The two sides differ, so that slope is rough.", "The gap stays direct, so the least direct gap has nearly the same slope.", "A slope of under 1 eV in the volume is within the method's error, so even its sign is unsure."]}, "run_times": {"this_property": ["r²SCAN relaxation in a fixed cell, 6 runs (18 atoms, 108 k-points): from 12 s (2 steps) to 25 s (6 steps) on 16 vCPUs (AMD EPYC), summing to 2.0 min.", "r²SCAN single point with band energies, 3 runs (18 atoms, 32 k-points): from 9 s (bands at 36 k-points) to 11 s (bands at 50 k-points) on 16 vCPUs (AMD EPYC), summing to 29 s.", "Together these used 39 vCPU-minutes."]}}